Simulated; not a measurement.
{"formula": "NaCoGaF6", "space_group": "P-31c", "property": "magnetic ordering temperature, exchange couplings and magnons", "method": {"name": "r²SCAN+U (U = 2.3 eV on Co) fit to collinear orders' energies, with a classical Monte Carlo", "program": "The DFT code and UppASD 6.0.2", "known_error": "On oxides and fluorides with a U it was mostly too low, and came within a quarter of the measured ordering temperature for 7 of 9 in our first test but only 1 of 11 in a second, where it gave 0.1 to 2 times the measured one, and it was far too high for a ferromagnetic iodide."}, "notes": ["These values belong to the calculated collinear order, which may well not be the real one, and another order would have others.", "The couplings are from the energies of collinear orders, with the relaxed crystal held. 10 runs were made, in cells of up to 36 atoms. The k-meshes have 24 to 48 points.", "The remaining notes are on the crystal's structure and ground state.", "In our tests on five chlorides and bromides, the gap in r²SCAN with a U was up to 1.5 eV too narrow. We have tested no fluoride, whose gap may be several eV too narrow.", "r²SCAN+U can choose the wrong magnetic order, or give one to a crystal that really has none."], "caution": "The crystal's structure or ground state is in some doubt; see the notes after the results.", "structure": {"cell": {"a": 5.223, "c": 9.544}, "sites": [["Na", "2b", 0, 0, 0], ["Co", "2c", "1/3", "2/3", 0.25], ["Ga", "2d", "2/3", "1/3", 0.25], ["F", "12i", 0.0215, 0.3699, 0.6413]], "relaxed_in": "r²SCAN+U (U = 2.3 eV on Co)", "starting_structure": "a calculated one from the Alexandria database"}, "values": {"curie_temperature_K": null}, "ground_state": {"method": "r²SCAN+U", "program": "dft", "energy_above_hull_meV_per_atom": 4, "magnetic_order": "ferromagnetic", "kind_of_order_is_decided_in_this_method": false}, "notes_on_the_results": {"notes": ["They are fitted to E = −Σ J e·e over pairs of unit vectors, so a positive J favours parallel spins. There are 3 couplings, out to 7.7 Å, which take in those of longer bonds. The fit misses the energies by 0.00 meV per spin, where those energies span 0.05 meV per spin. The spins are Co 3.0 μB, by the orders' net moments.", "No coupling reaches 0.01 meV, so its spins are as good as free, and there are no values.", "The remaining notes are on the crystal's structure and ground state.", "The magnetic order is undecided, since the lowest states are too close to rank with confidence."]}, "run_times": {"this_property": ["r²SCAN+U single point, 2 runs (18 atoms, 48 k-points, spin-polarised): 14 to 22 s each on 4 vCPUs (Intel Xeon).", "r²SCAN+U single point, 8 runs (36 atoms, spin-polarised): from 12 s to 33 s (both of those: 24 k-points) on 16 vCPUs (Intel Xeon), summing to 2.8 min.", "Together these used 47 vCPU-minutes."]}}